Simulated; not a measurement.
{"formula": "Sr2OsH6", "space_group": "Fm-3m", "property": "band gap", "method": {"name": "HSE06, without phonons or spin–orbit coupling, but for the values that name the coupling", "program": "dft"}, "notes": ["If this gap lies between the filled and the empty d levels of Os, excitations within that shell can absorb light far below it.", "The change that spin–orbit coupling makes to the gap is from HSE06 made self-consistent with it."], "values": {"band_gap_eV": 3.68, "gap_type": "indirect", "valence_top_at": "Γ", "conduction_bottom_at": "X", "least_direct_gap_eV": 3.73, "least_direct_gap_at": "X", "band_gap_with_spin_orbit_eV": 3.39, "least_direct_gap_with_spin_orbit_eV": 3.51}, "structure": {"cell": {"a": 7.617}, "sites": [["Sr", "8c", 0.25, 0.25, 0.25], ["Os", "4a", 0, 0, 0], ["H", "24e", 0.2263, 0, 0]], "relaxed_in": "r²SCAN", "starting_structure": "a calculated one from the Materials Project"}, "ground_state": {"method": "r²SCAN", "program": "dft", "energy_above_hull_meV_per_atom": 0, "band_gap_eV": 2.78, "band_gap_with_spin_orbit_eV": 2.53, "magnetic_order": "none"}, "notes_on_the_results": {"on_the_method": {"known_error": "In our tests on 13 compounds of Ru, Rh or Os without moments, to which it gave under 2.3 eV, HSE06's gap was always wider than the measured one, by 0.35 eV on average."}}, "run_times": {"this_property": ["HSE06 single point with band energies, 2 runs (9 atoms): 6 s (3×3×3 k-mesh, bands at 1 k-point) and 11 s (5×5×5 k-mesh, bands at 3 k-points) on 16 vCPUs (AMD EPYC).", "HSE06+SOC single point with band energies (9 atoms, 3×3×3 k-mesh, bands at 1 k-point): 18 s on 16 vCPUs (AMD EPYC).", "Together these used 9.3 vCPU-minutes."]}}